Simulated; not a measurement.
{"formula": "Ti2Fe3Ga", "space_group": "P6_3/mmc", "property": "relaxed structure and formation energy", "method": {"name": "r²SCAN", "program": "dft", "known_error": "On magnetic metals in our tests, it missed measured formation enthalpies by 0.08 eV per atom and volumes by 2% on average. Its competing phases and elements may have used any of our builds. Put on one zero, their energies agreed within 0.13 meV per atom in nine of ten, but about one magnetic run in fifty ended in another state."}, "notes": ["A learned potential took the relaxation's first steps, and DFT finished it. No distortion of lower symmetry was looked for, except any that an order of spins or orbitals brings, so the crystal may be unstable against one.", "The hull is built from a list of measured and predicted phases of these elements, in the same method. Most of those were relaxed by a learned potential and then loosely by DFT, which in a few left the potential's cell as it was.", "In our tests the cohesive energies of 22 transition metals missed by 0.4 eV per atom on average, and a compound carries its elements' errors in proportion.", "The states at the Fermi level are averaged over about 0.1 eV.", "The formation energy is relative to ω-Ti (lower in r²SCAN than its usual form), ferromagnetic bcc Fe and α-Ga.", "Our list of phases has no other structure of this formula, so none was compared.", "r²SCAN puts the magnetic metals Cr, Fe and Co too low in energy beside many of their compounds, so one that has been made can seem unstable, most of all where that element is among its competing phases. In our tests, the formation energies of CoSb, Co₂P, Zr₂Co, HfCo₂, FeGe, FeSi and Cr₃Si lay about 0.1 to 0.2 eV per atom above measured ones, but those of Pt's alloys with Cr or Fe (CrPt₃, FePt, FePt₃ and Fe₃Pt) lay about as far below.", "r²SCAN can give a metal moments that are too large, or that the real one lacks, and can choose the wrong order."], "values": {"formation_energy_eV_per_atom": -0.316, "energy_above_hull_meV_per_atom": 0, "cohesive_energy_eV_per_atom": 4.68, "band_gap_eV": 0.0, "states_at_fermi_level_per_eV_per_atom": 0.48, "unenhanced_sommerfeld_coefficient_mJ_per_K2_per_mol_of_atoms": 1.12, "density_g_per_cm3": 6.84, "volume_Å3_per_atom": 13.48, "magnetic_order": "ferrimagnetic", "kind_of_order_is_decided_in_this_method": true, "net_moment_μB_per_formula_unit": 3.7, "dimensions_of_bonding": 3, "is_polar": false, "nearest_neighbours_Å": {"Fe–Fe": 2.34, "Fe–Ga": 2.46, "Ti–Fe": 2.83}, "neighbours": {"Ti": "9 Fe (6 at 2.83 and 3 at 2.86 Å), 3 Ga at 2.84 Å and 4 Ti (1 at 2.96 and 3 at 2.98 Å)", "Fe": "4 Fe (2 at 2.34 and 2 at 2.49 Å), 2 Ga at 2.46 Å and 6 Ti (4 at 2.83 and 2 at 2.86 Å) [icosahedron]", "Ga": "6 Fe at 2.46 Å and 6 Ti at 2.84 Å [icosahedron]"}, "lowest_mixture_of_other_formulas": [{"formula": "TiFe2", "space_group": "Fd-3m", "share_of_atoms": 0.6, "formation_energy_eV_per_atom": -0.218, "structure_is_by_analogy": true}, {"formula": "TiGa", "space_group": "P4/mmm", "share_of_atoms": 0.267, "formation_energy_eV_per_atom": -0.527, "structure_is_from": "the Materials Project"}, {"formula": "Fe3Ga", "space_group": "Pm-3m", "share_of_atoms": 0.133, "formation_energy_eV_per_atom": -0.126, "structure_is_from": "the Materials Project"}], "energy_above_that_mixture_meV_per_atom": -28}, "structure": {"cell": {"a": 4.828, "c": 8.013}, "sites": [["Ti", "4f", "1/3", "2/3", 0.0652], ["Fe", "6h", 0.8282, 0.6564, 0.25], ["Ga", "2a", 0, 0, 0]], "relaxed_in": "r²SCAN", "before_relaxation": {"source": "a guess, made by putting other elements into another crystal's structure, and relaxing or resizing it with learned potentials", "space_group": "P6_3/mmc", "cell": {"a": 4.845, "c": 7.99}, "sites": [["Ti", "4f", "1/3", "2/3", 0.0655], ["Fe", "6h", 0.8285, 0.657, 0.25], ["Ga", "2a", 0, 0, 0]]}}, "notes_on_the_results": {"notes": ["The TiFe₂ in the mixture lies 7 meV per atom below a measured form, which is in space group P6_3/mmc (COD 1539904).", "The relaxed crystal is itself among the listed phases, one built by analogy with a form of Zr₂Fe₃Ga."]}, "run_times": {"relaxation_and_ground_state": ["The learned potential PET-OMat, first guess at the structure, which DFT may not use (12 atoms): 10 s on 4 vCPUs (Intel Xeon).", "r²SCAN single point, 2 runs (12 atoms, spin-polarised): 24 s (75 k-points) and 39 s (245 k-points, light settings) on 4 vCPUs (Intel Xeon).", "r²SCAN relaxation, 2 runs (12 atoms, 320 k-points, spin-polarised): 15 s (6 steps) and 51 s (8 steps) on 16 vCPUs (Intel Xeon).", "r²SCAN single point, 19 runs (12 atoms, light settings): from 8 s (320 k-points) to 44 s (320 k-points, spin-polarised) on 4 vCPUs (Intel Xeon), summing to 7.8 min.", "r²SCAN single point, 53 runs (spin-polarised): from 9 s (12 atoms, 600 k-points) to 3.3 min (12 atoms, 320 k-points, light settings) on 16 vCPUs, summing to 36 min.", "r²SCAN single point with band energies (12 atoms, 600 k-points, bands at 128 k-points, spin-polarised): 20 s on 16 vCPUs (Intel Xeon).", "Together these used 11 vCPU-hours."]}}